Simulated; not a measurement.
{"formula": "CuMg2GaSe4", "space_group": "I-42m", "property": "self-trapping of a carrier as a small polaron", "of": {"carrier": "electron"}, "method": {"name": "r²SCAN supercell at one k-point, searched from several distortions in PBEsol, with the carrier's self-interaction avoided by taking its energy from an orbital of the distorted, neutral cell and its forces from a run with a twentieth of it, and corrected for the cell's size", "program": "VASP 6.6.1, with our DFT code for the permittivities, and pydefect 0.10.1 for the correction", "known_error": "In 34 cases in oxides and halides, of which only three were free holes, it agreed with measurement on whether a carrier traps itself."}, "notes": ["A starting distortion around a single atom was calculated for Ga and Cu, and for no other element.", "The remaining notes are on the crystal's structure and ground state.", "r²SCAN puts Cu's and Ag's filled d levels too high, so such a compound's gap is typically 0.6 to 1.1 eV too narrow, and can close."], "structure": {"cell": {"a": 5.779, "c": 11.509}, "sites": [["Cu", "2a", 0, 0, 0], ["Mg", "4d", 0, 0.5, 0.25], ["Ga", "2b", 0, 0, 0.5], ["Se", "8i", 0.2481, 0.2481, 0.3837]], "relaxed_in": "r²SCAN", "starting_structure": "a calculated one, made by putting other elements into a structure from the Materials Project or the Crystallography Open Database and relaxing it with the learned potential PET-OMat"}, "values": {"trapping_energy_eV": 0.0}, "ground_state": {"method": "r²SCAN", "program": "our DFT code", "energy_above_hull_meV_per_atom": 30, "magnetic_order": "none"}, "notes_on_the_results": {"notes": ["The supercell has 48 atoms, and its images lie 10.8 Å apart. In that cell, at one mean-value k-point, away from Γ, VASP relaxed two starting distortions with PBEsol, in which none bound the electron, and then the likeliest of them with r²SCAN. In r²SCAN, at that k-point, the undistorted cell's lowest empty orbital is 47% on Se, 38% on Ga and 12% on Cu, counting only what lies within spheres about the atoms, which would miss much of it if it is s-like.", "No self-trapped electron was found. Held on a single Ga (one with 4 Se neighbours), it costs 0.49 eV more than a free electron at the conduction-band bottom, and is on the verge of spreading out. So the trapping energy is given as 0. A large polaron, wider than the cell, isn't ruled out."]}, "run_times": {"this_property": ["Our DFT code, r²SCAN single point (8 atoms, 75 k-points): 12 s on 4 vCPUs (Intel Xeon Platinum 8488C).", "Our DFT code, r²SCAN DFPT Γ-point phonons, permittivity and Born charges with their ground state (8 atoms, 147 k-points, further k-points of its own for the field's response): 2.2 min on 4 vCPUs (Intel Xeon 6975P-C).", "pydefect, finite-size charge corrections, 2 runs: 2 to 3 s each on 4 vCPUs (AMD EPYC)."]}}